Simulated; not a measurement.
{"formula": "NaCdSe", "space_group": "P-1", "property": "spin–orbit splittings at the band edges", "method": {"name": "r²SCAN with spin–orbit coupling", "program": "dft", "known_error": "In our tests on 11 semiconductors with no atom heavier than tellurium, r²SCAN's split-off energies were typically 5% under the measured ones (in Carrier and Wei, arXiv:cond-mat/0403409), while its gaps are usually too narrow, and its spin splittings have had only one test against measurement (Sakano et al., arXiv:1205.3005)."}, "notes": ["The bands, and so the gap, were made self-consistent with spin–orbit coupling, with no atom moved.", "The crystal has an inversion, which with time reversal keeps every level twofold, so no band's spins are split.", "Coordinates of k are in the reciprocal axes of the conventional cell.", "The remaining notes are on the crystal's structure and ground state.", "The gap in r²SCAN+rVV10 is typically 20 to 30% too narrow, by our tests."], "structure": {"cell": {"a": 4.101, "b": 5.719, "c": 6.875, "alpha": 70, "beta": 77.39, "gamma": 78.39}, "sites": [["Na", "2i", 0.1739, 0.2101, 0.1134], ["Cd", "2i", 0.368, 0.2173, 0.5492], ["Se", "2i", 0.2386, 0.6612, 0.2192]], "relaxed_in": "r²SCAN+rVV10", "starting_structure": "a calculated one from the Alexandria database"}, "values": {"r²SCAN_gap_without_the_coupling_eV": 1.5, "r²SCAN_gap_with_the_coupling_eV": 1.49, "valence_top_at": "zone-boundary point k = (0, 0.5, 0)", "conduction_bottom_at": "near k = (0, 0.02, −0.31)", "valence_spin_splitting_meV": 0, "valence_spin_splitting_coefficient_α_eV_Å": 0, "conduction_spin_splitting_meV": 0, "conduction_spin_splitting_coefficient_α_eV_Å": 0}, "ground_state": {"method": "r²SCAN+rVV10", "program": "dft", "energy_above_hull_meV_per_atom": 62, "magnetic_order": "none"}, "notes_on_the_results": {"notes": ["Without the coupling, neither edge is a threefold level that lies clear of the other bands, so no split-off energy is given."]}, "run_times": {"this_property": ["r²SCAN single point, 2 runs (6 atoms): 12 s (72 k-points) and 30 s (270 k-points) on 4 vCPUs (Intel Xeon).", "r²SCAN single point with band energies (6 atoms, 72 k-points, bands at 240 k-points): 10 s on 16 vCPUs (Intel Xeon).", "r²SCAN single point with band energies, 3 runs (6 atoms, 72 k-points): from 11 s (bands at 15 k-points) to 15 s (bands at 61 k-points) on 4 vCPUs (Intel Xeon), summing to 39 s.", "r²SCAN+SOC single point with band energies (6 atoms, 72 k-points, with a search for the band edges over many further k-points): 10 s on 16 vCPUs (Intel Xeon).", "Together these used 11 vCPU-minutes."]}}